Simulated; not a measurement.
{"fragment": "NH3", "formula": "H3N", "face": "Ir(211)", "about": "Part of a network of reactions for the thermal atomic layer deposition of Ir on itself. The slab was cut from the crystal at rev-vdW-DF2's lattice (a = 3.859 Å), and is 8.5 Å thick, with its lowest 50% of atoms held. It has (111) terraces three atoms wide, between (100) steps. In rev-vdW-DF2's tests of this slab with Cl, CO and an adatom, a finer k-mesh than the energies' moved an energy of adsorption by up to 0.008 eV (0.4%), a wider cell (where the site was the same) by 0.009 eV (0.5%), and more held layers by 0.02 eV (1.2%), where the percentages are of those energies' mean size.", "method": "Plane-wave PAW DFT. rev-vdW-DF2 made the structures and vibrations, from starts that learned potentials proposed, and r²SCAN+rVV10, optB88-vdW and RPBE are single points on those structures. optB88-vdW is close kin to rev-vdW-DF2, so their agreement shows little, and RPBE has no dispersion, so it binds large fragments too weakly. A star marks what is adsorbed. Each fragment is alone in its cell on a clean face, where a film that grows is crowded and rough. Energies are electronic, with no zero-point energy unless they say so. The slab is Ir72, with its lowest 36 atoms held, in a cell of 1.09 nm² by 25 Å, with a dipole correction. Its k-mesh is 2×2 shifted for structures and 3×3 shifted for energies, which are extrapolated from a Gaussian smearing of 0.2 eV. Each energy had a search for lower electronic states. rev-vdW-DF2's also tested for a magnet, and the other methods have spin only where it found one. Free molecules and solids were relaxed in rev-vdW-DF2 too, in cells and meshes of their own, and each method has one cutoff for them and the slab. Atoms count as bonded within 1.22 times the sum of their covalent radii plus 0.1 Å, and hollows of different stacking aren't told apart. Wavenumbers are with the slab held still, so by the reduced mass the stretch of a bond to one of its atoms is too low, by up to about half where that atom is much the lighter.", "search": "The learned potential PET-MAD relaxed 32 starts, which were made by docking it at random sites. It then tried 16 changes to the lowest. Another learned potential relaxed 96 more starts. DFT relaxed 4 of the proposed structures.", "known_errors": ["Against 9 binding energies of H, O and small molecules on Ru, Rh and Ir, derived from measurements, the mean absolute error was 0.33 eV (29% of the mean size) in rev-vdW-DF2, 0.49 (43%) in r²SCAN+rVV10, 0.33 (29%) in optB88-vdW and 0.29 (25%) in RPBE. In rev-vdW-DF2, all of them were too strong. RPBE's error is mostly that of NH₃ and two alkanes, which it binds too weakly or not at all. In rev-vdW-DF2, 7 differences between them of over 0.2 eV (0.61 on average) were 25% off, and 100% had the right sign. So rev-vdW-DF2 missed our pass mark (0.2 eV and 25%, with differences under 50% off and 85% right in sign). Trends between faces are barely tested. No measured case had a halogen, a precursor or a large ligand, or was on Mo or a compound.", "A random 75 early fragments were searched again, about three times as hard and from another seed. In rev-vdW-DF2 that found a state over 0.1 eV lower (3% of a mean formation energy) in 6 of them, by at most 0.8 eV. The larger ones among them had had about 50 to 65 starts on PET-MAD, where later ones have 112."], "adsorption_energy_eV": {"reaction": "NH3(g) → NH3*", "rev-vdW-DF2": -1.46, "r²SCAN+rVV10": -1.63, "optB88-vdW": -1.43, "RPBE": -0.95, "range": "0.68 eV, 50% of their mean size (0.20 eV without RPBE)", "signs": "agree"}, "desorption": {"about": "Whole, by detailed balance with an ideal gas, assuming that every collision sticks with no barrier, on 15 sites a nm². It may react sooner. The adsorbate's atoms vibrate harmonically on a rigid slab, with imaginary modes and those under 50 cm⁻¹ raised to that, which understates the entropy of what is loosely bound.", "°C": [200, 300, 400], "rev-vdW-DF2_zero_point_change_on_adsorbing_eV": 0.12, "free_energy_of_adsorption_at_10_Pa_eV": {"rev-vdW-DF2": [-0.31, -0.09, 0.13], "r²SCAN+rVV10": [-0.48, -0.26, -0.04], "optB88-vdW": [-0.28, -0.06, 0.15], "RPBE": [0.2, 0.42, 0.64]}, "log10_rate_constant_per_s": {"rev-vdW-DF2": [1.0, 3.4, 5.2], "r²SCAN+rVV10": [-0.8, 2.0, 3.9], "optB88-vdW": [1.3, 3.7, 5.4], "RPBE": [6.4, 7.9, 9.0], "range": [7.2, 5.9, 5.1], "range_without_RPBE": [2.1, 1.7, 1.5]}}, "in_rev-vdW-DF2": {"bonded": "N to 1 Ir", "bonds_to_the_slab_Å": {"N1–Ir(s)": [2.14]}, "own_bonds_Å": {"N1–H2": 1.03, "N1–H3": 1.02, "N1–H4": 1.03}, "bader_charge_e": 0.22, "bader_charges_e": {"N1": -0.99, "H2": 0.41, "H3": 0.4, "H4": 0.41}, "work_function_eV": {"clean": 5.53, "with_it": 4.57}, "d_band_centre_of_the_bonded_atoms_when_clean_eV": -1.9, "largest_move_of_a_slab_atom_Å": 0.07, "wavenumbers_cm-1": "70 96 111 389 667 674 1189 1576 1579 3318 3412 3446", "structure_Å": "N1 0.00 0.00 1.88; H2 -0.30 0.98 1.93; H3 -0.35 -0.49 2.71; H4 1.03 -0.03 1.88; Ir(s) -0.71 -0.86 0.06"}, "run_times": ["a search for a fragment's poses with the learned potential PET-MAD (76 atoms): 95 s on 16 vCPUs (AMD EPYC).", "relaxations with a learned potential, and not DFT (76 atoms): 12 s on one shared H100.", "rev-vdW-DF2 relaxation of a slab, 5 runs (72 to 76 atoms): 37 to 201 s each on 16 vCPUs (AMD EPYC).", "rev-vdW-DF2 single point on a slab, with a search for lower electronic states, 3 runs (72 to 76 atoms): 23 to 870 s each on 16 vCPUs (AMD EPYC, Intel Xeon).", "r²SCAN+rVV10 single point on a slab, with a search for lower electronic states, 2 runs (72 to 76 atoms): 120 to 186 s each on 16 vCPUs (AMD EPYC).", "optB88-vdW single point on a slab, with a search for lower electronic states, 2 runs (72 to 76 atoms): 48 to 167 s each on 16 vCPUs (AMD EPYC, Intel Xeon).", "RPBE single point on a slab, with a search for lower electronic states, 2 runs (72 to 76 atoms): 37 to 45 s each on 16 vCPUs (AMD EPYC).", "rev-vdW-DF2 force constants of an adsorbate by finite differences in the DFT code (76 atoms): 415 s on 16 vCPUs (AMD EPYC)."]}